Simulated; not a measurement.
{"formula": "NiPdPtIn", "space_group": "F-43m", "property": "magnetic ordering temperature, exchange couplings and magnons", "method": {"name": "r²SCAN linear response, with a classical Monte Carlo", "program": "The DFT code and UppASD 6.0.2"}, "notes": ["The spins are turned slightly, with all the electrons free to relax, and the energy is mapped on E = −Σ J e·e over pairs of unit vectors, so a positive J favours parallel spins.", "The model leaves out anisotropy, which can hold a collinear order against a small gain.", "The Curie–Weiss temperature is much rougher than an ordering temperature, and can have the wrong sign where couplings compete.", "A coupling's neighbours are the number of such pairs that an atom of its first site has, on average.", "The values leave out spin–orbit coupling.", "The remaining notes are on the crystal's structure and ground state.", "r²SCAN can give a metal moments that are too large, or that the real one lacks, and can choose the wrong order."], "caution": "Some of these results are doubtful; see the notes after them.", "structure": {"cell": {"a": 6.242}, "sites": [["Ni", "4a", 0, 0, 0], ["Pd", "4c", 0.25, 0.25, 0.25], ["Pt", "4d", 0.75, 0.75, 0.75], ["In", "4b", 0.5, 0.5, 0.5]], "relaxed_in": "r²SCAN", "starting_structure": "a calculated one from the Alexandria database"}, "values": {"neel_temperature_K": null, "mean_field_temperature_K": null, "curie_weiss_temperature_K": 22, "model_keeps_the_order": false, "magnon_bandwidth_meV": null, "mean_spins_with_what_they_induce_μB": {"Ni": 0.71}, "chief_couplings": [{"pair": "Ni–Ni", "distance_Å": 4.41, "neighbours": 6, "spins": "parallel", "J_meV": 1.97}, {"pair": "Ni–Ni", "distance_Å": 4.41, "neighbours": 6, "spins": "opposed", "J_meV": -0.34}, {"pair": "Ni–Ni", "distance_Å": 6.24, "neighbours": 6, "spins": "opposed", "J_meV": -0.96}, {"pair": "Ni–Ni", "distance_Å": 7.65, "neighbours": 12, "spins": "opposed", "J_meV": 0.54}, {"pair": "Ni–Ni", "distance_Å": 7.65, "neighbours": 6, "spins": "parallel", "J_meV": -0.33}, {"pair": "Ni–Ni", "distance_Å": 7.65, "neighbours": 6, "spins": "parallel", "J_meV": 0.06}, {"pair": "Ni–Ni", "distance_Å": 8.83, "neighbours": 12, "spins": "parallel", "J_meV": -0.47}, {"pair": "Ni–Ni", "distance_Å": 9.87, "neighbours": 24, "spins": "half opposed", "J_meV": 0.38}, {"pair": "Ni–Ni", "distance_Å": 10.81, "neighbours": 6, "spins": "opposed", "J_meV": -1.02}, {"pair": "Ni–Ni", "distance_Å": 10.81, "neighbours": 2, "spins": "opposed", "J_meV": -0.21}]}, "ground_state": {"method": "r²SCAN", "program": "dft", "energy_above_hull_meV_per_atom": 108, "magnetic_order": "antiferromagnetic"}, "notes_on_the_results": {"notes": ["In this calculation it is a metal.", "All of one atom's couplings add up to: Ni +14.7 meV. In such a sum each counts as positive where it favours this order. The model fades them out between 12 and 24 Å, and each sum is of the faded ones, though the chief couplings are given whole. Pairs that the crystal's symmetry relates have different couplings in this order, which no Heisenberg model on a rigid lattice would give. The couplings are therefore averaged for all but the magnons, and then add up to: Ni +7.27 meV. In the model, parallel spins lie 0.83 meV per spin above this order, with the structure held.", "Cooled in UppASD, the model ends in a spiral or canted state, 1.5 meV per spin below this order. That gain is 29.2% of the cooled state's energy. In that state the Ni–Ni pairs at 6.24 Å that are opposed in this order have a mean cosine of +0.35, and the Ni–Ni pairs at 8.83 Å that are parallel in this order have a mean cosine of −0.31.", "In a classical Monte Carlo (UppASD) the cooled state orders at 30 K, against 39 K in mean field. Since that state isn't the collinear order that was calculated, neither of its temperatures is given as a value. Couplings from small turns may not hold so far from the calculated order, so they suggest only that turning some spins would lower it. Moments this small change their size as they turn, which the model leaves out, so the temperatures may be wrong by a factor of two or more.", "The response is on a k-mesh of 864 points, with a smearing of 0.1 eV.", "A metal's distant couplings converge slowly. In our test on 142 metals of up to 16 atoms, by the force theorem, a k-mesh 1.5 times as fine, with the couplings faded out by 36 Å, changed the mean-field temperature by a median 1%. It changed those stiffnesses and magnon speeds that we would give as values by a median 3%, and one in ten by over 14%, and it reversed the order's stability against small turns in 9 of the metals.", "The remaining notes are on the crystal's structure and ground state.", "In its magnetic order, a distortion shifts atoms by up to 0.01 Å, which is averaged out in the structure that is given."]}, "run_times": {"this_property": ["r²SCAN single point (8 atoms, 108 k-points, spin-polarised, light settings): 9 s on 4 vCPUs (Intel Xeon).", "r²SCAN single point with exchange couplings (8 atoms, 864 k-points, spin-polarised): 17 min on 8 vCPUs (Intel Xeon).", "UppASD, classical Heisenberg Monte Carlo temperature scan with the model's ground state and spin waves (2 spins and 958 couplings per cell, supercells of some thousands of spins): 9.6 min on 2 vCPUs (AMD EPYC).", "Together these used 2.6 vCPU-hours."]}}